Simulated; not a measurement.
{"formula": "Ca(OH)I", "space_group": "C2/m", "property": "band gap", "method": {"name": "HSE06, without phonons or spin–orbit coupling, but for the values that name the coupling", "program": "dft", "known_error": "In our tests on crystals other than halides to which it gave 4 to 6 eV, HSE06 missed 14 measured band gaps by 0.4 eV on average, nearly always too narrow, and 28 edges of absorption by as much, either way."}, "notes": ["The change that spin–orbit coupling makes to the gap is from HSE06 made self-consistent with it.", "Coordinates of k are in the reciprocal axes of the conventional cell."], "caution": "The crystal's structure or ground state is in some doubt; see the notes after the results.", "values": {"band_gap_eV": 4.94, "gap_type": "indirect", "valence_top_at": "zone-boundary point k = (1, 0, 0)", "conduction_bottom_at": "Γ", "least_direct_gap_eV": 5.09, "least_direct_gap_at": "Γ", "band_gap_with_spin_orbit_eV": 4.82, "least_direct_gap_with_spin_orbit_eV": 4.89}, "structure": {"cell": {"a": 11.903, "b": 4.137, "c": 7.06, "beta": 108.7}, "sites": [["Ca", "4i", 0.2083, 0, 0.2857], ["O", "4i", 0.3373, 0, 0.6109], ["H", "4i", 0.4211, 0, 0.6266], ["I", "4i", 0.0995, 0, 0.8066]], "relaxed_in": "r²SCAN+rVV10", "starting_structure": "a calculated one, made by putting other elements into a structure from the Materials Project or the Crystallography Open Database and relaxing it with the learned potential PET-OMat"}, "ground_state": {"method": "r²SCAN+rVV10", "program": "dft", "energy_above_hull_meV_per_atom": 0, "band_gap_eV": 4.5, "band_gap_with_spin_orbit_eV": 4.4, "magnetic_order": "none"}, "notes_on_the_results": {"notes": ["The remaining notes are on the crystal's structure and ground state.", "The crystal's strongest bonds, judged by their lengths, formed layers before its relaxation, and now form a three-dimensional network."]}, "run_times": {"this_property": ["HSE06 single point with band energies, 2 runs (8 atoms): 9 s (30 k-points, bands at 2 k-points) and 10 s (36 k-points, bands at 4 k-points) on 16 vCPUs (AMD EPYC).", "HSE06+SOC single point with band energies (8 atoms, 30 k-points, bands at 2 k-points): 45 s on 16 vCPUs (Intel Xeon).", "Together these used 17 vCPU-minutes."]}}